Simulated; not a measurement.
{"formula": "Ba3Gd2P4S16", "space_group": "Pbcn", "property": "the band gap in the modified Becke–Johnson potential, a semilocal stand-in for a hybrid", "method": {"name": "the mBJ potential, starting from the crystal as relaxed in r²SCAN", "program": "VASP 6.6.1", "run_in": "mBJ", "in_general": "Tran and Blaha's potential (2009) is made for gaps. It is self-consistent on the ground state's structure and magnetic order, without spin–orbit coupling. In our tests against measured gaps, it erred by 0.2 eV without bias for 29 common s–p semiconductors, where r²SCAN was 0.55 too low. mBJ averaged 0.7 too low for wide-gap insulators, 0.4 for empty d shells and 1.3 for copper(I). Open d shells can be far off. VASP gives the potential and its levels, and our own scripts find the band edges.", "caveats": ["In an insulator, potentials of this kind put the f levels of Gd too near the Fermi level. So a real gap that involves them usually comes out too small, and is often missing where the shell holds electrons. With a partly filled shell mBJ's gap can also depend on the program. In our four tests, VASP and an all-electron code differed by 0.2 eV with Gd, and by 0.6 to 1.2 with Eu or Np, in both directions.", "The authors of mBJ fitted its two parameters to the measured band gaps of 23 solids, and this crystal may have been among them."]}, "notes": ["In an insulator, potentials of this kind put the f levels of Gd too near the Fermi level. So a real gap that involves them usually comes out too small, and is often missing where the shell holds electrons. With a partly filled shell mBJ's gap can also depend on the program. In our four tests, VASP and an all-electron code differed by 0.2 eV with Gd, and by 0.6 to 1.2 with Eu or Np, in both directions."], "values": {"band_gap_in_mBJ_in_eV": 1.58, "excess_of_the_least_direct_gap_over_the_band_gap_in_mBJ_in_eV": 0}, "structure": {"cell": {"a": 19.313, "b": 10.374, "c": 12.767}, "sites": [["Ba", "4c", 0, 0.1173, 0.25], ["Ba", "8d", 0.2275, 0.2109, 0.608], ["Gd", "8d", 0.0737, 0.3718, 0.8876], ["P", "8d", 0.1033, 0.4959, 0.1399], ["P", "8d", 0.131, 0.0616, 0.9518], ["S", "8d", 0.0176, 0.3881, 0.1004], ["S", "8d", 0.0323, 0.118, 0.9146], ["S", "8d", 0.0694, 0.32, 0.6686], ["S", "8d", 0.1464, 0.0687, 0.1117], ["S", "8d", 0.1497, 0.1158, 0.3948], ["S", "8d", 0.1526, 0.434, 0.2684], ["S", "8d", 0.1682, 0.4938, 0.5152], ["S", "8d", 0.1922, 0.2058, 0.8872]], "relaxed_in": "r²SCAN", "starting_structure": "a measured one from the Crystallography Open Database"}, "notes_on_the_results": {"notes": ["Band gap in mBJ, by VASP, on the structure and in the magnetic order that r²SCAN gave: 1.58 eV, direct, at Γ.", "The potential's strength c, which follows from the cell's mean of |∇ρ|/ρ, is 1.27. Becke and Johnson's own potential has c = 1.", "Band gap in r²SCAN itself, by our DFT code in the ground state: 2.59 eV, direct, at Γ.", "Moments within atomic spheres in mBJ: Gd 6.86 μB (r²SCAN has 6.98)."]}, "run_times": {"this_calculation": ["VASP, mBJ ground state and band-edge search, including its r²SCAN start (100 atoms, 4 k-points, spin-polarised): 18 h on 60 vCPUs (Intel Xeon)."]}}